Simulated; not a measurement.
{"formula": "LiPuZrSe4", "space_group": "Imma", "property": "band gap", "method": {"name": "HSE06, without phonons or spin–orbit coupling", "program": "dft", "known_error": "We have no test on such magnets, and in our tests on four magnetic dioxides of actinides HSE06 missed the measured gap by 0.3 eV on average."}, "notes": ["HSE06 with spin–orbit coupling isn't set up here for magnets.", "Spin–orbit coupling, which is left out, splits a partly filled f shell, and may change this gap markedly.", "The remaining notes are on the crystal's structure and ground state.", "A partly filled 5f shell has several states in r²SCAN, and a calculation can end in one that is up to 0.1 eV per atom above the lowest, with another gap and another ranking of the magnetic orders.", "r²SCAN puts the filled 5f levels of plutonium too high and the empty ones too low, which can close a gap, and then makes its magnetic order unreliable.", "r²SCAN+rVV10 can give a metal moments that are too large, or that the real one lacks, and can choose the wrong order."], "caution": "The crystal's structure or ground state is in some doubt; see the notes after the results.", "values": {"band_gap_eV": 0.98, "gap_type": "direct", "valence_top_at": "Γ", "conduction_bottom_at": "Γ", "least_direct_gap_eV": 0.98, "band_gap_with_spin_orbit_eV": null}, "structure": {"cell": {"a": 7.813, "b": 8.351, "c": 11.494}, "sites": [["Li", "4e", 0, 0.25, 0.6279], ["Pu", "4a", 0, 0, 0], ["Zr", "4c", 0.25, 0.25, 0.25], ["Se", "8h", 0, 0.0239, 0.2519], ["Se", "8i", 0.252, 0.25, 0.017]], "relaxed_in": "r²SCAN+rVV10", "starting_structure": "a calculated one from the Alexandria database"}, "ground_state": {"method": "r²SCAN+rVV10", "program": "dft", "energy_above_hull_meV_per_atom": 47, "band_gap_eV": 0.0, "band_gap_with_spin_orbit_eV": 0.0, "magnetic_order": "ferromagnetic", "kind_of_order_is_decided_in_this_method": false}, "notes_on_the_results": {"notes": ["Both edges belong to the majority spin.", "The structure was relaxed as a metal's, since r²SCAN+rVV10 leaves it no gap.", "The remaining notes are on the crystal's structure and ground state.", "The ground state's moments on plutonium are the spins alone, without the orbital moments that spin–orbit coupling brings. The real moments on plutonium, and their order, may be quite different, or they may vanish.", "The magnetic order is undecided, since the lowest states are too close to rank with confidence.", "The ground state's bands, in r²SCAN+rVV10, touch or overlap only slightly, and that functional can close a real gap.", "Spin–orbit coupling takes the ground state's density of states at the Fermi level from 0.03 to 0.21 per eV per atom."]}, "run_times": {"this_property": ["HSE06 single point with band energies, 2 runs (14 atoms, 48 k-points, spin-polarised): 15 min (bands at 4 k-points) and 33 min (bands at 6 k-points) on 16 vCPUs (Intel Xeon).", "HSE06 single point with band energies (14 atoms, 48 k-points, bands at 6 k-points, spin-polarised): 9.1 min on 32 vCPUs (Intel Xeon).", "PBEsol+U single point, 3 runs (14 atoms, 2×2×2 k-mesh, spin-polarised): 29 s to 2.8 min each on 4 vCPUs (Intel Xeon), summing to 4.5 min.", "PBEsol+U search for the lowest filling of the orbitals (14 atoms, 2×2×2 k-mesh, spin-polarised, light settings): 3.4 min on 4 vCPUs (Intel Xeon).", "Together these used 18 vCPU-hours."]}}